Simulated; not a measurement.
{"series": "Guests put into the same voids of amorphous W₂N, in which only the guest changes", "guest": "Cu", "host": "amorphous W₂N", "what": "One extra Cu atom, put in turn into each cell's roomiest void and the roomiest that lies 4.5 Å or more from that, and the lowest way that was found out of the place in which it comes to rest. That can be the site of a host atom, which it has pushed away. These are single hops, often uphill or with neighbours moving too, and not a path across the film.", "method": "Plane-wave PAW DFT in our DFT code, in neutral cells at the host's own lattice, with a Gaussian smearing of 0.1 eV and no vibrational terms. r²SCAN relaxed the atoms to about 0.025 eV/Å, and ran climbing-image elastic bands to 0.06, at the one k-point (¼, ¼, ¼) and without the program's default test that a top has only one unstable direction. Its energies are single points with a search for lower electronic states, on a shifted 2×2×2 mesh, with a smooth cutoff centred on 510 eV, and are extrapolated to no smearing. PBEsol and RPBE have the same structures, scaled to the host's volume in that functional, with no relaxation or search of their own, so a very low barrier can come out negative. They start from r²SCAN's state, or for a foreign guest from V to Ni afresh, with a moment on it.", "search": "The learned potential PET-MAD-S 1.6 let the guest fall, up to six times, to any lower state that it found within 2 Å or behind a barrier under 0.3 eV. It then pulled it in up to 16 directions until it rested in a well 2 Å or more away, and relaxed up to six of those paths. r²SCAN ran up to four of the lowest. From r²SCAN's start, the learned potential PET-MAD then made bands to up to 32 points around the guest, and r²SCAN ran up to three of the lowest. Where r²SCAN met a lower start, both searches proposed again from there, for up to six rounds in all. r²SCAN's lowest band from the last start that moves the guest 1.8 Å or more is given, with any that ends in a well preferred. In 2 of the voids a lower site or path from a second search for this guest was tried too, with more rounds from any lower start. Most other guests had no second search.", "definitions": "The solution energy is the cell's with the guest, less the host's and that of an atom of the guest's element. Where the host relaxed to a lower state once the guest was taken out, that state is the reference (host_settled_by_eV). The barrier is the path's top over its start, and the top over the element is the sum of those two. Any settling of the glass along the path counts in its top and end. An element's reference is its crystal, relaxed in each functional: face-centred cubic Cu. A rate is (kT/h) exp(−barrier/kT), with that prefactor assumed, for a guest that is already at the start. It ignores the hop back, and so is no rate of diffusion. Neighbours lie within 0.45 Å of the sum of the two covalent radii. Charges and volumes are Bader's, and are null where the program warned of unstable basins at or beside the guest, and for Be, whose charges proved erratic. Moments are Hirshfeld's, and in a host that is otherwise no magnet a small one on the cell alone may be an artefact. atoms_near lists those within 3.6 Å of the guest, by their x, y and z from it in Å. band is at the one k-point, and gives each image's distance of the guest from its start in Å, and its energy in eV. Of the other bands, an unfinished one was usually stopped as too high, so its top is no saddle, and one to no well ends under 0.05 eV below its top. band's_warnings are the program's own codes. estimated_change_at_a_relaxed_volume_eV comes from the pressures and the bulk modulus, and isn't included in any value.", "lab_check": "This missed its check. It rests on three loose measurements of Cu's activation energy, with a mark of 25% on average. The last probably includes the energy of solution, and our mean top over the element is 58% under it. We found no value that we could use for amorphous Ta–N, Ta–Si–N, Ti–Si–N, W–N or a carbide. In 32 scored cases in metallic glasses the same barrier was on average 53% off, and too low in all. So these single hops' barriers and rates shouldn't be taken for those of long-range diffusion. No solution energy was checked.", "known_errors": "Sites differ, so in nitrides and carbides a case's mean solution energy has a standard error of about 0.24 eV (34% of its typical size), and its mean barrier one of 0.23 eV (18%). In other hosts those are 0.16 eV (26%) and 0.18 eV (16%). A missed path leaves a barrier too high, and a missed site leaves a solution energy too high and usually its barrier too low. A settling of the glass that no run exposed counts as binding, and leaves a solution energy too low. The later rounds of the search lowered the first round's top by over 0.1 eV in 161 of 791 voids. In 5% of hops the motion across the top is chiefly the host's, so the barrier of the guest's own step may differ. In 15 cases, a search twice as hard from another seed moved 90 solution energies by a mean of 0.24 eV (31% of their mean size): 22 down and 14 up by over 0.1 eV, and at worst by 2.0. It moved 88 barriers by a mean of 0.29 eV (22% of their mean size): 22 down and 24 up by over 0.1 eV, and at worst by 2.5. It moved those 15 cases' mean barriers by a mean of 0.16 eV (12% of their mean size). Going from the one k-point to the mesh moved 1309 barriers of voids and vacancies by a mean of 0.05 eV (5% of their mean size), and a 3×3×3 mesh then moved 16 voids' barriers by a mean of 0.02 eV (1% of their mean size). VASP's r²SCAN, on the same structures, differed from 23 barriers by a mean of 0.005 eV (0.5% of their mean size). The test of a top's order left 13 voids' barriers unchanged, 12 of them in metallic glasses. Three more, in trial cells of nitrides, gave no comparison, as the repeat found a lower start. No larger cell was tried.", "the_host": {"cells": "3 periodic cells with no surface, chosen from four or five for a low energy and no strong Bragg peak, though so small a cell can be partly ordered or demixed. Learned potentials quenched them from the melt (PET-MAD-S 1.6 at about 300 K/ps), with springs to keep hot anions from pairing. The learned PET-MAD-S 1.6 annealed each briefly and kept whichever of 520 or more local disturbances, swaps of unlike atoms among them, lowered it, and r²SCAN relaxed it to about zero stress. Such a glass can still settle further, and a deposited film can be more porous, less pure or crystalline.", "atoms_in_a_cell": {"N": 36, "W": 72}, "in_r²SCAN_without_spin": {"density_g_cm3": 16.05, "one_cell's_rough_bulk_modulus_GPa": 280, "states_at_the_Fermi_level_per_eV_and_atom": 0.44, "mean_Bader_charges_e": {"N": -1.51, "W": 0.76}}}, "over_the_voids": {"solution_energy_eV": {"count": 6, "mean": {"PBEsol": 0.46, "RPBE": 0.77}, "r²SCAN's_range": [0.09], "r²SCAN's_standard_error": 0.21, "methods'_agreement_beyond_0.05_eV": {"on_each_member's_sign": {"agree": 4, "disagree": 1, "too_close_to_tell": 1}, "on_each_pair's_order": {"agree": 13, "disagree": 1, "too_close_to_tell": 1}}}, "barrier_eV": {"count": 6, "mean": {"r²SCAN": 1.11, "PBEsol": 1.11, "RPBE": 0.98}, "r²SCAN's_range": [0.66, 1.65], "r²SCAN's_standard_error": 0.15, "methods'_agreement_beyond_0.05_eV": {"on_each_member's_sign": {"agree": 6, "disagree": 0}, "on_each_pair's_order": {"agree": 14, "disagree": 1}}}, "top_over_the_element_eV": {"count": 6, "mean": {"r²SCAN": 1.78, "PBEsol": 1.57, "RPBE": 1.76}, "r²SCAN's_range": [0.99], "r²SCAN's_standard_error": 0.21, "methods'_agreement_beyond_0.05_eV": {"on_each_member's_sign": {"agree": 6, "disagree": 0}, "on_each_pair's_order": {"agree": 12, "disagree": 2, "too_close_to_tell": 1}}}}, "voids": [{"cell": 1, "solution_energy_eV": {"r²SCAN": 0.09, "PBEsol": -0.13, "RPBE": 0.24}, "barrier_eV": {"r²SCAN": 0.9, "PBEsol": 0.93, "RPBE": 0.91}, "top_over_the_element_eV": {"r²SCAN": 0.99, "PBEsol": 0.8, "RPBE": 1.14}, "end_over_start_eV": {"r²SCAN": 0.58, "PBEsol": 0.66, "RPBE": 0.61}, "barrier_in_VASP_on_the_same_structures_eV": {"r²SCAN": 0.91}, "log10_of_the_hop's_rate_per_s": {"100 °C": {"r²SCAN": 0.7, "PBEsol": 0.3, "RPBE": 0.7, "spread": 0.4}, "400 °C": {"r²SCAN": 6.4, "PBEsol": 6.2, "RPBE": 6.4, "spread": 0.2}}, "in_r²SCAN": {"start's_distance_from_the_void_Å": 0.2, "at_the_start": {"neighbours": {"N": {"count": 3, "shortest_Å": 2.07, "mean_Å": 2.26}, "W": {"count": 8, "shortest_Å": 2.7, "mean_Å": 2.9}}, "charge_e": 0.29, "volume_Å³": 12.1, "moment_μB": 0.0}, "host_atoms_displaced_over_1_Å_at_the_start": {}, "rise_in_the_cell's_pressure_on_insertion_GPa": 0.37, "estimated_change_at_a_relaxed_volume_eV": {"solution_energy": 0.0, "barrier": 0.0}, "at_the_top": {"neighbours": {"N": {"count": 2, "shortest_Å": 1.91, "mean_Å": 1.95}, "W": {"count": 8, "shortest_Å": 2.71, "mean_Å": 2.98}}, "charge_e": 0.57, "volume_Å³": 11.6, "moment_μB": 0.0}, "moving_most_across_the_top": "the guest", "at_the_end": {"neighbours": {"N": {"count": 3, "shortest_Å": 2.06, "mean_Å": 2.14}, "W": {"count": 9, "shortest_Å": 2.59, "mean_Å": 2.86}}, "charge_e": 0.31, "volume_Å³": 11.0, "moment_μB": 0.0}, "jump_Å": 2.11, "neighbours_left_behind": 5, "other_atoms_that_moved_over_1_Å": [], "band": [[0.0, 0.0], [0.2, 0.08], [0.6, 0.46], [1.0, 0.79], [1.3, 0.92], [1.7, 0.79], [2.1, 0.63]], "other_bands'_tops_eV": ["0.92", "1.95 (unfinished)"], "proposed_paths_that_gave_no_band": 1, "moved_with_spin": false, "rise_in_the_cell's_pressure_from_start_to_top_GPa": 0.25}}, {"cell": 1, "solution_energy_eV": {"r²SCAN": 0.16, "PBEsol": -0.03, "RPBE": 0.22}, "barrier_eV": {"r²SCAN": 1.37, "PBEsol": 1.51, "RPBE": 1.15}, "top_over_the_element_eV": {"r²SCAN": 1.53, "PBEsol": 1.48, "RPBE": 1.37}, "end_over_start_eV": {"r²SCAN": 0.31, "PBEsol": 0.55, "RPBE": 0.27}, "log10_of_the_hop's_rate_per_s": {"100 °C": {"r²SCAN": -5.6, "PBEsol": -7.4, "RPBE": -2.7, "spread": 4.7}, "400 °C": {"r²SCAN": 2.9, "PBEsol": 1.9, "RPBE": 4.5, "spread": 2.6}}, "host_settled_by_eV": {"r²SCAN": 0.15}, "in_r²SCAN": {"start's_distance_from_the_void_Å": 0.9, "at_the_start": {"neighbours": {"N": {"count": 1, "shortest_Å": 2.42, "mean_Å": 2.42}, "W": {"count": 7, "shortest_Å": 2.62, "mean_Å": 2.89}}, "charge_e": -0.05, "volume_Å³": 15.7, "moment_μB": 0.0, "atoms_near": "N -1.63 0.69 1.65; W 0.13 0.86 2.46; W 1.26 1.70 -1.64; W -1.31 2.50 0.42; W -2.88 0.35 0.04; N 0.69 -2.84 -0.13; N -2.45 -1.65 0.11; W 2.94 0.46 0.21; W 1.38 -2.15 1.58; N 0.20 0.55 -3.02; N 2.56 -0.06 -1.71; N 0.33 3.11 -0.57; W -1.83 1.20 -2.31; N 1.09 -0.83 2.98; N 2.28 1.40 2.03; W 1.39 2.97 1.12"}, "host_atoms_displaced_over_1_Å_at_the_start": {"N": 5, "W": 2}, "rise_in_the_cell's_pressure_on_insertion_GPa": -0.13, "estimated_change_at_a_relaxed_volume_eV": {"solution_energy": 0.0, "barrier": -0.07}, "at_the_top": {"neighbours": {"N": {"count": 1, "shortest_Å": 2.0, "mean_Å": 2.0}, "W": {"count": 6, "shortest_Å": 2.59, "mean_Å": 2.75}}, "charge_e": 0.02, "volume_Å³": 15.1, "moment_μB": 0.0}, "moving_most_across_the_top": "W, 2.7 Å from the guest", "at_the_end": {"neighbours": {"N": {"count": 3, "shortest_Å": 2.03, "mean_Å": 2.17}, "W": {"count": 8, "shortest_Å": 2.63, "mean_Å": 2.88}}, "charge_e": 0.28, "volume_Å³": 13.7, "moment_μB": 0.0}, "jump_Å": 2.39, "neighbours_left_behind": 4, "other_atoms_that_moved_over_1_Å": ["W 2.3"], "band": [[0.0, 0.0], [0.1, 0.04], [0.2, 0.19], [0.6, 0.61], [0.8], [1.3, 0.91], [1.6, 1.39], [1.8, 0.85], [1.9, 0.61], [2.2, 0.45], [2.4, 0.39]], "other_bands'_tops_eV": ["2.38", "2.39 (unfinished)", "3.29 (unfinished)"], "proposed_paths_that_gave_no_band": 1, "moved_with_spin": false, "rise_in_the_cell's_pressure_from_start_to_top_GPa": 2.04}}, {"cell": 2, "doubts": ["Some of these results are doubtful; see the notes after them."], "solution_energy_eV": {"r²SCAN": 0.58, "PBEsol": 0.36, "RPBE": 0.76}, "barrier_eV": {"r²SCAN": 1.65, "PBEsol": 1.43, "RPBE": 1.43}, "top_over_the_element_eV": {"r²SCAN": 2.23, "PBEsol": 1.79, "RPBE": 2.18}, "end_over_start_eV": {"r²SCAN": 0.73, "PBEsol": 0.9, "RPBE": 0.66}, "log10_of_the_hop's_rate_per_s": {"100 °C": {"r²SCAN": -9.4, "PBEsol": -6.4, "RPBE": -6.4, "spread": 3.0}, "400 °C": {"r²SCAN": 0.8, "PBEsol": 2.4, "RPBE": 2.5, "spread": 1.7}}, "host_settled_by_eV": {"r²SCAN": 0.94}, "in_r²SCAN": {"at_the_start": {"neighbours": {"N": {"count": 2, "shortest_Å": 1.96, "mean_Å": 2.01}, "W": {"count": 8, "shortest_Å": 2.62, "mean_Å": 2.81}}, "charge_e": 0.29, "volume_Å³": 11.4, "moment_μB": 0.0}, "host_atoms_displaced_over_1_Å_at_the_start": {"N": 1}, "rise_in_the_cell's_pressure_on_insertion_GPa": 0.57, "estimated_change_at_a_relaxed_volume_eV": {"solution_energy": -0.01, "barrier": 0.0}, "at_the_top": {"neighbours": {"N": {"count": 2, "shortest_Å": 2.0, "mean_Å": 2.1}, "W": {"count": 8, "shortest_Å": 2.63, "mean_Å": 2.81}}, "charge_e": 0.24, "volume_Å³": 11.9, "moment_μB": 0.0}, "moving_most_across_the_top": "N, 2.2 Å from the guest", "at_the_end": {"neighbours": {"N": {"count": 2, "shortest_Å": 2.0, "mean_Å": 2.03}, "W": {"count": 7, "shortest_Å": 2.51, "mean_Å": 2.69}}, "charge_e": 0.07, "volume_Å³": 12.1, "moment_μB": 0.0}, "jump_Å": 2.74, "neighbours_left_behind": 7, "other_atoms_that_moved_over_1_Å": ["W 1.7", "N 1.0"], "band": [[0.0, 0.0], [0.1, 0.38], [0.1, 0.66], [0.1, 1.57], [0.1, 1.37], [0.1, 1.16], [0.3, 1.0], [1.28], [1.9, 1.09], [2.7, 0.72]], "other_bands'_tops_eV": ["1.94", "2.36", "2.17 (unfinished)", "2.37 (unfinished)", "2.73 (unfinished)", "2.68 (unfinished)"], "moved_with_spin": false, "rise_in_the_cell's_pressure_from_start_to_top_GPa": 0.0}, "notes_on_the_results": {"doubts": ["The motion across the top is chiefly that of other atoms, so the barrier of the hopping atom's own step may differ.", "The host settled by 0.9 eV around this guest, so its cell is no longer quite the one that other guests met."]}}, {"cell": 2, "solution_energy_eV": {"PBEsol": 0.7, "RPBE": 0.88}, "barrier_eV": {"PBEsol": 1.37, "RPBE": 1.05}, "top_over_the_element_eV": {"PBEsol": 2.07, "RPBE": 1.93}, "end_over_start_eV": {"PBEsol": 0.75, "RPBE": 0.46}, "log10_of_the_hop's_rate_per_s": {"100 °C": {"r²SCAN": -3.8, "PBEsol": -5.6, "RPBE": -1.3, "spread": 4.3}, "400 °C": {"r²SCAN": 3.9, "PBEsol": 2.9, "RPBE": 5.3, "spread": 2.4}}, "in_r²SCAN": {"start's_distance_from_the_void_Å": 0.4, "at_the_start": {"neighbours": {"N": {"count": 2, "shortest_Å": 1.97, "mean_Å": 2.16}, "W": {"count": 8, "shortest_Å": 2.49, "mean_Å": 2.76}}, "charge_e": -0.1, "volume_Å³": 11.9, "moment_μB": 0.0}, "host_atoms_displaced_over_1_Å_at_the_start": {"N": 2}, "rise_in_the_cell's_pressure_on_insertion_GPa": 1.8, "estimated_change_at_a_relaxed_volume_eV": {"solution_energy": -0.06, "barrier": -0.19}, "at_the_top": {"neighbours": {"N": {"count": 2, "shortest_Å": 1.92, "mean_Å": 2.16}, "W": {"count": 8, "shortest_Å": 2.36, "mean_Å": 2.86}}, "charge_e": 0.06, "volume_Å³": 12.2, "moment_μB": 0.0}, "moving_most_across_the_top": "the guest", "at_the_end": {"neighbours": {"N": {"count": 1, "shortest_Å": 1.93, "mean_Å": 1.93}, "W": {"count": 7, "shortest_Å": 2.37, "mean_Å": 2.65}}, "charge_e": -0.22, "volume_Å³": 12.5, "moment_μB": 0.0}, "jump_Å": 2.68, "neighbours_left_behind": 7, "other_atoms_that_moved_over_1_Å": [], "band": [[0.0, 0.0], [0.1, 0.21], [0.1, 0.37], [0.4, 0.71], [0.8, 0.95], [1.4], [2.1, 0.72], [2.5, 0.44], [2.7, 0.35]], "other_bands'_tops_eV": ["1.10", "1.10", "1.33 (unfinished)", "2.03 (unfinished)", "2.06 (unfinished)", "2.07 (unfinished)"], "moved_with_spin": false, "rise_in_the_cell's_pressure_from_start_to_top_GPa": 2.03}}, {"cell": 3, "solution_energy_eV": {"PBEsol": 1.25, "RPBE": 1.61}, "barrier_eV": {"PBEsol": 0.8, "RPBE": 0.75}, "top_over_the_element_eV": {"RPBE": 2.36}, "end_over_start_eV": {"PBEsol": 0.52}, "log10_of_the_hop's_rate_per_s": {"100 °C": {"r²SCAN": 1.9, "PBEsol": 2.1, "RPBE": 2.7, "spread": 0.8}, "400 °C": {"r²SCAN": 7.1, "PBEsol": 7.2, "RPBE": 7.5, "spread": 0.4}}, "in_r²SCAN": {"start's_distance_from_the_void_Å": 0.8, "at_the_start": {"neighbours": {"N": {"count": 2, "shortest_Å": 1.92, "mean_Å": 1.93}, "W": {"count": 8, "shortest_Å": 2.5, "mean_Å": 2.86}}, "charge_e": 0.45, "volume_Å³": 10.2, "moment_μB": 0.0, "atoms_near": "N -1.75 0.23 0.76; N 1.92 0.21 0.25; N -1.54 0.98 -1.69; W -0.41 -0.61 -2.39; N 0.66 -0.71 2.31; W -0.66 0.99 2.27; N 0.96 -1.85 -1.52; W 1.88 -1.83 0.68; W -0.68 -2.60 -0.56; W 1.80 2.13 -0.29; W -2.77 -0.55 -0.83; N 0.44 2.73 -1.42; N -1.70 -2.34 1.19; N 1.21 0.38 -2.91; W 2.20 0.69 2.25; W -2.78 1.90 0.25; N -1.23 2.85 1.62; W -0.14 -2.67 2.39"}, "host_atoms_displaced_over_1_Å_at_the_start": {}, "rise_in_the_cell's_pressure_on_insertion_GPa": 1.23, "estimated_change_at_a_relaxed_volume_eV": {"solution_energy": -0.03, "barrier": -0.01}, "at_the_top": {"neighbours": {"N": {"count": 4, "shortest_Å": 1.91, "mean_Å": 2.16}, "W": {"count": 6, "shortest_Å": 2.42, "mean_Å": 2.65}}, "charge_e": 0.39, "volume_Å³": 10.2, "moment_μB": 0.0}, "moving_most_across_the_top": "the guest", "at_the_end": {"neighbours": {"N": {"count": 2, "shortest_Å": 1.88, "mean_Å": 1.9}, "W": {"count": 6, "shortest_Å": 2.54, "mean_Å": 2.61}}, "charge_e": 0.3, "volume_Å³": 10.4, "moment_μB": 0.0}, "jump_Å": 2.69, "neighbours_left_behind": 7, "other_atoms_that_moved_over_1_Å": [], "band": [[0.0, 0.0], [0.8, 0.42], [1.4, 0.66], [2.2, 0.86], [2.7, 0.7], [2.5, 0.72], [2.7, 0.63]], "other_bands'_tops_eV": ["0.86", "0.86", "1.67 (unfinished)", "1.72 (unfinished)", "1.94 (unfinished)"], "moved_with_spin": false, "rise_in_the_cell's_pressure_from_start_to_top_GPa": 0.19}}, {"cell": 3, "doubts": ["Some of these results are doubtful; see the notes after them."], "solution_energy_eV": {"r²SCAN": 0.92, "RPBE": 0.95}, "barrier_eV": {"r²SCAN": 0.66, "PBEsol": 0.62, "RPBE": 0.6}, "top_over_the_element_eV": {"r²SCAN": 1.58, "PBEsol": 1.21, "RPBE": 1.55}, "end_over_start_eV": {"r²SCAN": 0.44, "PBEsol": 0.43, "RPBE": 0.5}, "log10_of_the_hop's_rate_per_s": {"100 °C": {"r²SCAN": 4.0, "PBEsol": 4.5, "RPBE": 4.8, "spread": 0.8}, "400 °C": {"r²SCAN": 8.2, "PBEsol": 8.5, "RPBE": 8.6, "spread": 0.4}}, "host_settled_by_eV": {"r²SCAN": 2.52}, "in_r²SCAN": {"start's_distance_from_the_void_Å": 0.7, "at_the_start": {"neighbours": {"N": {"count": 1, "shortest_Å": 2.17, "mean_Å": 2.17}, "W": {"count": 9, "shortest_Å": 2.47, "mean_Å": 2.74}}, "charge_e": -0.36, "volume_Å³": 12.4, "moment_μB": 0.0, "atoms_near": "N -0.09 0.06 -2.16; W -1.66 1.16 -1.42; W 2.20 1.08 0.46; W 1.28 -2.13 0.57; W -1.70 -1.90 0.52; W -0.85 1.88 1.69; W 0.53 -0.21 2.64; N -0.25 -1.96 2.01; W 1.18 1.74 -2.20; W 1.95 -0.90 -2.19; N 1.33 1.72 2.17; W -1.04 -1.72 -2.36; N 1.10 -2.65 -1.39; N -1.33 0.53 3.13; W 0.13 3.46 -0.49"}, "host_atoms_displaced_over_1_Å_at_the_start": {"N": 6}, "rise_in_the_cell's_pressure_on_insertion_GPa": 1.56, "estimated_change_at_a_relaxed_volume_eV": {"solution_energy": -0.05, "barrier": 0.02}, "at_the_top": {"neighbours": {"W": {"count": 9, "shortest_Å": 2.44, "mean_Å": 2.86}}, "charge_e": -0.37, "volume_Å³": 14.0, "moment_μB": 0.0}, "moving_most_across_the_top": "the guest", "at_the_end": {"neighbours": {"W": {"count": 8, "shortest_Å": 2.37, "mean_Å": 2.65}}, "charge_e": -0.56, "volume_Å³": 13.7, "moment_μB": 0.0}, "jump_Å": 2.39, "neighbours_left_behind": 6, "other_atoms_that_moved_over_1_Å": [], "band": [[0.0, 0.0], [0.2, 0.21], [0.2, 0.14], [0.5, 0.2], [1.0, 0.41], [1.5, 0.57], [1.9, 0.45], [2.2, 0.31], [2.2, 0.48], [2.3, 0.56], [2.4, 0.49]], "band's_warnings": ["neb_end_point"], "other_bands'_tops_eV": ["0.83", "1.41", "1.40 (unfinished)"], "moved_with_spin": false, "rise_in_the_cell's_pressure_from_start_to_top_GPa": -0.52}, "notes_on_the_results": {"doubts": ["The guest was still finding lower places when its search ended, so fewer ways out of the last were tried.", "The host settled by 2.5 eV around this guest, so its cell is no longer quite the one that other guests met."]}}], "run_times": ["a search for paths on the learned potential PET-MAD-S 1.6 (109 atoms): 5,017 s on 16 vCPUs (AMD EPYC).", "r²SCAN relaxations and elastic bands in our DFT code, for a guest in a void, 19 runs (109 atoms): 26 to 159 s each on one H200.", "searches for saddles and their ends with the learned potential PET-MAD, and not DFT, 13 runs (109 atoms): 743 to 3,114 s each on 16 vCPUs (AMD EPYC, Intel Xeon).", "searches for lower electronic states, and single points in r²SCAN, PBEsol and RPBE, in our DFT code, 9 runs (108 to 109 atoms): 32 to 99 s each on one H200.", "r²SCAN relaxations and elastic bands in our DFT code, for a guest in a void, 6 runs (109 atoms): 25 to 93 s each on one H100.", "a search for paths on the learned potential PET-MAD-S 1.6, 4 runs (109 atoms): 790 to 2,177 s each on 4 vCPUs (AMD EPYC, Intel Xeon).", "searches for lower electronic states, and single points in r²SCAN, PBEsol and RPBE, in our DFT code, 3 runs (108 to 109 atoms): 34 to 125 s each on one H100.", "r²SCAN relaxation of an element's crystal in our DFT code (1 atoms): 9 s on 8 vCPUs (AMD EPYC).", "PBEsol relaxation of an element's crystal in our DFT code (1 atoms): 7 s on 8 vCPUs (AMD EPYC).", "RPBE relaxation of an element's crystal in our DFT code (1 atoms): 8 s on 8 vCPUs (AMD EPYC)."]}